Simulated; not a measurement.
{"material": "amorphous SiO₂", "defect": "interstitial H", "method": "These results are calculated by density functional theory, in the hybrid HSE06 unless a key names another functional. The film is modelled by 6 periodic cells, with no surface, which were chosen from 12 for a low energy, a wide gap and few dangling bonds. First the learned potential PET-MAD-S 1.6 quenched them from the melt at about 80 K/ps, with springs to keep hot anions from pairing. r²SCAN then aged each by keeping whichever of over 100 local disturbances lowered it, and r²SCAN+rVV10 relaxed it to zero stress. Plain r²SCAN then relaxed its atoms once more. Each site is a random hollow of a cell. The film only relaxes about the defect, and isn't melted or annealed with it, so an impurity that was there during growth may be bonded otherwise. The search can move the defect by a bond or more, and to another place at each charge. Our plane-wave PAW DFT code relaxed each charge at fixed volume and spin, first in r²SCAN (500 eV) from distorted starts and from the neighbouring charges' structures, and then in HSE06 (450 eV) from the best of those, at the k-point (¼, ¼, ¼), with Γ too for the band edges. Spin–orbit coupling and zero-point motion are left out. Charged cells have Kumagai and Oba's correction, and vertical levels that of Gake et al., both in our own code, with the film's dielectric constants from perturbation theory in r²SCAN, at Γ in one to three of its cells.", "known_error": "In our tests, mostly on vacancies, H and main-group guests in oxides and nitrides, a site's thermodynamic level in HSE06 moved by 0.05 eV in VASP at the same structures (root mean square), by 0.2 in a cell four times as large, and by 0.2 with 60% more starts, which moved a mean of six sites by 0.1. Most hardly moved, and a few by 1 eV or more. Those starts moved HSE06's vertical levels by 0.4 eV, and formation energies in both HSE06 and r²SCAN by 0.2, apart from two sites in Si₃N₄. Where we compared them, HSE06's gaps of such cells lay from about 1.5 eV under measured ones (SiO₂ and AlN) to about 1 over (Nb₂O₅), so whether a level near an edge is in a real film's gap isn't settled.", "check_against_measurements": "In HSE06, eleven vertical levels in amorphous oxides were 0.9 eV from measured absorption, photoemission and detrapping energies (root mean square), which misses our bar of 0.6, though an absorption also has the attraction that these leave out. The error in a change was 1.2 eV, against 2.1 for predicting none. HSE06's thermodynamic levels in two silicate glasses failed against redox potentials in melts: under 80% of pairs were in order, and changes were worse than predicting none. A melt compensates each charge and these cells don't, and the errors follow the defect's charge, by about 1 eV for each unit.", "warnings": ["Some of these results are doubtful; see the notes after them."], "definitions": "A level is the Fermi level at which two relaxed charges are equal in energy, whatever barrier lies between them. A vertical level keeps the atoms of its first charge, and has no attraction between electron and hole. Each method's edges are its own highest filled and lowest empty levels of the same cell with nothing added. They can be tail states, and they and the film's own traps can lie on the miscoordinated atoms that a fast quench leaves. U is the level at which a charge gains an electron less that at which it loses one. It is given only at sites where every carrier is on or beside the defect, so its mean needn't be the difference of the mean levels. A carrier counts as spread if under about half of it lies in a sphere of 15 atoms' volume. So small a cell can't hold a shallow, hydrogen-like state. A state with no unpaired electron is spin-restricted. Each method has its own state of each charge, which is the lowest that it found, except that one with a spread carrier has to be 0.7 eV lower to count, and one with a carrier trapped elsewhere 0.5 eV. Charges that weren't tried can be lower, as the film itself can trap further carriers. A bond is any contact within 0.45 Å of the covalent radii's sum that no third atom bridges at over 80°. Formation energies have the Fermi level at the method's own valence edge, and exchange atoms with H₂ molecules. They leave out what the glass itself gained, where undoing the defect shows a gain. An atom's spin or share is that in its Voronoi cell.", "charges_tried": ["+1", "0", "−1"], "site": "9 of 12", "place_angstrom": [8.02, 2.68, 9.72], "the_host_cells_atoms_by_number_of_bonds_in_r2scan": {"O": {"2": 72}, "Si": {"4": 36}}, "structure_before_relaxing_made_from_the_r2scan_host": {"lattice_angstrom": [[11.573, 0.278, -0.173], [0.278, 11.647, -0.398], [-0.173, -0.398, 12.012]], "positions_angstrom": {"O1": [11.55, 1.8, 0.83], "O2": [6.22, 11.76, 7.34], "O3": [9.06, 4.94, 7.55], "O4": [9.46, 1.67, 4.5], "O5": [2.82, 9.29, 10.07], "O6": [7.83, 0.16, 9.58], "O7": [5.97, 9.45, 3.18], "O8": [5.04, 8.09, 9.3], "O9": [9.36, 8.62, 0.98], "O10": [10.92, 0.62, 6.37], "O11": [7.13, 5.08, 9.16], "O12": [0.29, 8.32, 0.13], "O13": [6.18, 2.17, 6.28], "O14": [11.46, 4.52, 8.47], "O15": [6.84, 6.25, 6.73], "O16": [9.42, 6.23, 2.07], "O17": [9.95, 2.42, 8.13], "O18": [7.97, 3.73, 5.26], "O19": [4.25, 6.67, 6.3], "O20": [4.4, 7.66, 2.12], "O21": [3.64, 11.32, 11.55], "O22": [7.16, 9.54, 8.37], "O23": [1.06, 10.72, 11.32], "O24": [9.03, 8.34, 3.58], "O25": [0.81, 1.28, 8.5], "O26": [10.84, 4.31, 1.14], "O27": [2.21, 3.88, 9.85], "O28": [11.27, 8.5, 5.04], "O29": [9.69, 3.98, 3.41], "O30": [7.28, 8.12, 10.61], "O31": [9.84, 0.25, 11.17], "O32": [7.1, 7.46, 2.0], "O33": [9.38, 9.54, 9.69], "O34": [6.67, 11.41, 4.75], "O35": [1.03, 6.26, 1.43], "O36": [5.77, 2.05, 1.22], "O37": [2.91, 9.65, 0.79], "O38": [0.55, 5.64, 10.83], "O39": [10.62, 11.47, 8.32], "O40": [3.7, 2.53, 2.79], "O41": [3.81, 9.52, 7.5], "O42": [4.88, 0.26, 3.14], "O43": [10.87, 10.9, 0.81], "O44": [11.3, 9.16, 2.58], "O45": [2.97, 0.24, 9.46], "O46": [2.83, 4.79, 7.46], "O47": [3.2, 2.32, 7.94], "O48": [2.83, 7.27, -0.07], "O49": [8.33, 0.5, 6.56], "O50": [5.54, 6.06, 10.92], "O51": [5.14, 8.74, -0.09], "O52": [2.07, 9.24, 5.57], "O53": [10.55, 3.68, 5.95], "O54": [6.18, 2.53, 3.71], "O55": [4.28, 10.4, 4.9], "O56": [2.76, 7.27, 8.41], "O57": [4.34, 1.89, 10.96], "O58": [8.51, 7.28, 8.47], "O59": [1.81, 7.33, 3.75], "O60": [1.57, 6.69, 6.22], "O61": [5.64, 11.17, 9.85], "O62": [9.91, 10.68, 4.3], "O63": [0.06, 3.0, 11.02], "O64": [4.72, 4.18, 9.17], "O65": [2.75, 4.99, 2.92], "O66": [5.87, 7.0, 4.3], "O67": [11.7, 5.56, 3.37], "O68": [1.82, 3.33, 1.11], "O69": [5.49, 4.56, 5.28], "O70": [2.43, 0.01, 6.89], "O71": [6.23, 3.59, 11.29], "O72": [4.28, 4.17, 0.85], "Si73": [10.28, 3.91, 7.55], "Si74": [9.55, 11.15, 9.48], "Si75": [2.54, 10.13, 11.44], "Si76": [1.23, 6.99, 0.02], "Si77": [10.85, 9.31, 1.02], "Si78": [2.36, 0.97, 8.18], "Si79": [3.82, 8.29, 0.74], "Si80": [5.73, 7.65, 10.69], "Si81": [1.28, 7.89, 5.18], "Si82": [9.57, 0.42, 5.51], "Si83": [10.37, 9.19, 3.91], "Si84": [8.11, 8.6, 9.3], "Si85": [7.85, 5.89, 7.96], "Si86": [3.59, 8.6, 8.82], "Si87": [5.63, 6.13, 5.65], "Si88": [6.75, 11.07, 8.69], "Si89": [8.7, 7.67, 2.13], "Si90": [5.91, 4.7, 10.13], "Si91": [0.65, 4.19, 10.08], "Si92": [2.87, 6.34, 7.09], "Si93": [5.47, 10.8, 3.89], "Si94": [10.89, 1.11, 7.92], "Si95": [5.82, 7.87, 2.92], "Si96": [3.24, 10.19, 6.12], "Si97": [6.72, 0.65, 6.44], "Si98": [4.03, 0.35, 10.66], "Si99": [0.32, 3.05, 0.6], "Si100": [9.45, 3.27, 4.8], "Si101": [10.43, 5.05, 2.49], "Si102": [5.29, 3.13, 0.09], "Si103": [1.47, 5.98, 2.95], "Si104": [3.26, 3.78, 8.63], "Si105": [3.12, 3.77, 1.92], "Si106": [5.14, 1.8, 2.71], "Si107": [6.44, 3.27, 5.12], "Si108": [11.2, 0.36, 0.21], "H109": [8.02, 2.68, 9.72]}}, "gap_in_hse06_ev": 7.48, "gap_in_r2scan_ev": 6.37, "levels": [{"charges": "+1/0", "above_valence_edge_in_hse06_ev": 5.32, "below_conduction_edge_in_hse06_ev": 2.16, "above_valence_edge_in_r2scan_ev": 4.36}, {"charges": "0/−1", "above_valence_edge_in_hse06_ev": 3.97, "below_conduction_edge_in_hse06_ev": 3.51, "above_valence_edge_in_r2scan_ev": 3.1}, {"charges": "+1/−1", "above_valence_edge_in_hse06_ev": 4.65, "below_conduction_edge_in_hse06_ev": 2.83, "above_valence_edge_in_r2scan_ev": 3.73}], "vertical_levels": [{"from_charge": "0", "to_charge": "+1", "above_valence_edge_in_hse06_ev": -1.25, "below_conduction_edge_in_hse06_ev": 8.73, "notes_on_hse06": ["Here it lies within the valence band."]}, {"from_charge": "0", "to_charge": "−1", "above_valence_edge_in_hse06_ev": 7.25, "below_conduction_edge_in_hse06_ev": 0.22}, {"from_charge": "−1", "to_charge": "0", "above_valence_edge_in_hse06_ev": 1.19, "below_conduction_edge_in_hse06_ev": 6.29}], "u_by_charge_in_hse06_ev": {"0": -1.35}, "states_in_hse06": [{"charge": "+1", "unpaired_electrons": 0, "carriers": "on or beside the defect", "lowest_of_the_charges_tried_at_fermi_levels": "below 4.65 eV", "formation_energy_in_hse06_ev": -3.02, "formation_energy_in_r2scan_ev": -2.1, "correction_included_in_hse06_ev": 0.45, "bonds_of_the_added_H": "O at 0.99 Å", "unpaired_electrons_tried_in_either_method": [0], "starts": {"HSE06": 1, "r²SCAN": 26}, "largest_force_ev_per_angstrom": 0.039, "relaxed_positions_of_atoms_that_moved_over_0.15_angstrom": {"O44": [11.18, 9.05, 2.51], "H109": [8.48, 8.34, 12.14]}}, {"charge": "0", "unpaired_electrons": 1, "carriers": "on or beside the defect", "formation_energy_in_hse06_ev": 2.3, "formation_energy_in_r2scan_ev": 2.26, "bonds_of_the_added_H": "none", "atoms_with_most_spin": [{"atom": "H109", "spin": 0.95}], "other_minima": [{"uncorrected_energy_over_this_in_hse06_ev": 0.28, "unpaired_electrons": 1}], "unpaired_electrons_tried_in_either_method": [1], "starts": {"HSE06": 2, "r²SCAN": 30}, "largest_force_ev_per_angstrom": 0.007, "relaxed_positions_of_atoms_that_moved_over_0.15_angstrom": {"H109": [9.15, 5.43, 11.13]}}, {"charge": "−1", "unpaired_electrons": 0, "lowest_of_the_charges_tried_at_fermi_levels": "above 4.65 eV", "formation_energy_in_hse06_ev": 6.27, "formation_energy_in_r2scan_ev": 5.36, "correction_included_in_hse06_ev": 0.38, "bonds_of_the_added_H": "Si at 1.48 Å", "unpaired_electrons_tried_in_either_method": [0], "starts": {"HSE06": 1, "r²SCAN": 21}, "largest_force_ev_per_angstrom": 0.037, "relaxed_positions_of_atoms_that_moved_over_0.15_angstrom": {"O3": [8.87, 4.93, 7.67], "O11": [6.55, 5.67, 8.69], "O13": [6.35, 2.21, 6.28], "O15": [7.07, 6.43, 6.28], "O16": [9.27, 6.16, 2.1], "O18": [7.95, 3.82, 5.05], "O22": [7.06, 9.65, 8.43], "O29": [9.87, 3.88, 3.37], "O35": [1.22, 6.25, 1.4], "O36": [5.57, 2.0, 1.28], "O40": [3.55, 2.48, 2.95], "O46": [3.08, 4.81, 7.44], "O48": [2.87, 7.26, -0.24], "O50": [5.81, 5.92, 10.97], "O51": [5.22, 8.63, -0.2], "O53": [10.42, 3.77, 5.99], "O57": [4.06, 1.99, 11.12], "O58": [8.51, 7.44, 8.21], "O61": [5.65, 11.43, 9.88], "O64": [4.83, 3.96, 9.29], "O65": [2.63, 4.93, 3.13], "O66": [5.77, 6.89, 4.07], "O67": [11.6, 5.74, 3.29], "O68": [1.72, 3.3, 1.26], "O71": [6.11, 3.56, 11.49], "O72": [4.16, 4.19, 1.07], "Si73": [10.13, 3.97, 7.6], "Si79": [3.88, 8.25, 0.59], "Si80": [5.85, 7.48, 10.61], "Si85": [7.73, 6.08, 7.73], "Si90": [6.2, 4.56, 10.05], "Si102": [5.13, 3.19, 0.21], "Si105": [3.01, 3.74, 2.1], "Si106": [5.0, 1.76, 2.78], "H109": [7.51, 3.91, 9.8]}}], "notes_on_the_results": {"warnings": ["HSE06 often shares a hole between two O in silica, as at five of our six sites of Al there, where spin resonance finds it on one."]}}